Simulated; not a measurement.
{"property": "binding energies and charge levels of a defect pair", "host": "litharge-type SnO", "formula": "SnO", "space_group": "P4/nmm", "defect": "Ga on a site of Sn next to Y on a site of Sn", "symbol": "Ga_Sn–Y_Sn", "method": "The defects' values and the gaps are calculated by DFT, and not measured. The main ones are the hybrid HSE06's, with r²SCAN's beside them where those were obtained. The program is the DFT code, a plane-wave PAW code, at 420 eV, with one mean-value k-point in each supercell. In every functional the cell is held at r²SCAN's lattice, and the host's sites and the distances between them are r²SCAN's. At each charge r²SCAN relaxed many starts in the small cell (sites, bonds made or broken, spins and random moves), and the best of those in the main cell. HSE06 then relaxed the best few at the charges that might be stable, with further starts where a carrier might settle on one atom. Charged cells have Kumagai and Oba's correction (Phys. Rev. B 89, 195205), by our own code, with the static permittivity. Band edges are the perfect crystal's in the same functional, a hybrid's from a coarse mesh plus r²SCAN's change to a fine one, and they aren't shifted to the measured gap. As a check of the size, r²SCAN's lowest structures were relaxed again in the large cell. There is no spin–orbit coupling, dispersion term or vibrational energy. Each run's spin is collinear and fixed. Open shells with no net spin were tried only on dangling bonds in a covalent crystal, or where some moments had turned over by themselves. Holes on separate anions were mostly tried only with parallel spins, so their net spin is undecided.", "known_error": "Against 60 measured levels of pairs, most of them in Si and none a deep one in an oxide, this method's HSE06 missed by 0.09 eV on average and by at most 0.42, so close levels or spins may be in the wrong order, and 14 of the 60 came out metastable or at or beyond a band's edge. Against 18 measured binding energies HSE06 missed by 0.21 eV on average and by at most 0.74, nearly always binding too strongly. Other functionals' values weren't checked against measurements. Levels in wide-gap oxides and nitrides are probably less sure, since they move with the share of exact exchange. The large cell moved about 95% of r²SCAN's levels and bindings by 0.09 eV or less, though it tends to move a layered host's further. Searching 61 defects again, with three times the random moves, found a lower state in HSE06 for 5 of them, by 0.2 to 0.5 eV, and at 7 of 183 stable charges.", "definitions": "The two parts are nearest neighbours of their kinds of site, and an interstitial lies beside its partner or on an atom beside it. A binding energy is the separate parts' energy less the pair's, so it's positive where they attract. At a fixed charge the parts share it in the cheapest way that their counted states allow, which may leave a hole (h⁺) or an electron (e⁻) to the crystal. At a given Fermi level each has its own stable charge, and electrons come and go at that level. A neutral defect is the lowest of its neutral state and its charged ones with their carriers given to the crystal, at the band's edge or self-trapped. Each charge has the lowest sites, shape and spin that were found for it, so a level may join states on unlike sites. Levels are thermodynamic. Stable charges, structures and unlabelled values are HSE06's. A level at or just beyond an edge is of a localised state, and may lie inside the real gap, above all where HSE06's is too narrow. Another functional's values are for the same charges, from its own valence band, and may lie outside its own gap. They're left out where no such state was obtained in it, or its lowest isn't counted. A state isn't counted if a carrier has over 30% of its weight spread on the far half of the atoms, so shallow, hydrogen-like levels are missing, and such a donor or acceptor shows as charged across the gap. Nor is one in which the host breaks down at an extreme charge, by joining its anions with more holes than the parts bring or by further atoms leaving their sites, though most that have a milder charge's shape do count, as do most pairs with v_O at +2. Such states weren't searched in full. A state's energy is its cell's less the perfect cell's, with its electrons exchanged at the valence band's top and no reservoir for its atoms. Its nearest atoms are in Å from its middle. An atom's moment is the spin in its share of the cell, which can be a neighbour's dangling bond's. A small v is a vacancy.", "notes_with_values_in_HSE06_unless_they_name_another_method": [], "band_gap_eV": {"HSE06": 0.61, "r2SCAN": 0.37}, "binding_energies": {"at_fixed_charge": [{"reaction": "Ga_Sn(+1) + Y_Sn(+1) → Ga_Sn–Y_Sn(+2)", "binding_eV": {"HSE06": 0.68}}, {"reaction": "Ga_Sn(-1) + Y_Sn(+1) → Ga_Sn–Y_Sn(0)", "binding_eV": {"HSE06": 0.42, "r2SCAN": 0.4, "r2SCAN_in_the_large_cell": 0.4}}], "by_fermi_level_in_HSE06": [{"fermi_level": "the valence band's top", "reaction": "Ga_Sn(+1) + Y_Sn(+1) → Ga_Sn–Y_Sn(+2)", "binding_eV": {"HSE06": 0.68}}, {"fermi_level": "mid-gap", "reaction": "Ga_Sn(-1) + Y_Sn(+1) → Ga_Sn–Y_Sn(+2) + 2 e⁻", "binding_eV": {"HSE06": 0.45}}, {"fermi_level": "the conduction band's bottom", "reaction": "Ga_Sn(-1) + Y_Sn(+1) → Ga_Sn–Y_Sn(0)", "binding_eV": {"HSE06": 0.42}}], "between_neutral_defects_in_HSE06": {"binding_eV": {"HSE06": 0.8}, "with_their_carriers_in_the_crystal": ["Y_Sn(+1)"]}}, "stable_charges_in_HSE06": [2, 0], "charge_transition_levels": [{"transition": "(+2/0)", "above_valence_band_eV": {"HSE06": 0.32, "r2SCAN": 0.08, "r2SCAN_in_the_large_cell": 0.12}, "below_conduction_band_in_HSE06_eV": 0.29}], "levels_of_metastable_charges_between": [{"transition": "(+2/+1)", "above_valence_band_eV": {"HSE06": 0.41, "r2SCAN": 0.14}, "below_conduction_band_in_HSE06_eV": 0.2}, {"transition": "(+1/0)", "above_valence_band_eV": {"HSE06": 0.24, "r2SCAN": 0.02}, "below_conduction_band_in_HSE06_eV": 0.38}], "parts_alone": {"Ga_Sn": {"stable_charges_in_HSE06": [1, 0, -1], "charge_transition_levels": [{"transition": "(+1/0)", "above_valence_band_eV": {"HSE06": 0.16}, "below_conduction_band_in_HSE06_eV": 0.45}, {"transition": "(0/-1)", "above_valence_band_eV": {"HSE06": 0.23}, "below_conduction_band_in_HSE06_eV": 0.39}]}, "Y_Sn": {"stable_charges_in_HSE06": [1], "charge_transition_levels": []}}, "states": [{"method": "HSE06", "charge": 2, "stable_for_fermi_levels_eV": [0.0, 0.32], "net_spin_μB": 0, "structure": "One O lies between the sites, with 1 Ga at 1.77 Å, 1 Y at 2.12 Å, 5 O at 2.86 to 3.42 Å and 4 Sn at 3.13 to 3.53 Å. One Ga lies 0.36 Å from a 4-fold site of Sn, with 4 O at 1.77 to 1.91 Å. One Y lies on a 4-fold site of Sn, with 5 O at 2.12 to 2.31 Å. A 4-fold site of O is empty, 2.70 Å from the O, 2.16 Å from the Ga and 4.19 Å from the Y.", "energy_eV": {"HSE06": 4417.533}, "of_which_Kumagai_Oba_correction_eV": 0.161, "nearest_atoms": ["O 0.03 -0.36 -0.60", "Ga 0.47 -1.15 0.92", "Y -1.12 0.67 -2.06", "O 2.12 -0.72 1.68", "O -1.12 -0.94 1.96", "O 0.62 -2.96 1.53", "O 0.71 0.82 -3.31", "O -1.25 -1.18 -3.28", "O -1.22 2.74 -3.07", "O -3.19 0.77 -3.07", "Sn 2.58 0.90 2.96", "O -1.07 2.53 1.84", "O 2.27 2.65 1.72", "Sn 0.55 2.96 0.51", "Sn -1.43 0.85 3.15"], "next_state_found": {"method": "HSE06", "higher_by_eV": {"HSE06": 0.03}, "net_spin_μB": 0, "structure": "One O lies between the sites, with 1 Ga at 1.77 Å, 1 Y at 2.09 Å, 5 O at 2.90 to 3.28 Å and 4 Sn at 3.10 to 3.41 Å. One Ga lies 0.56 Å from a 4-fold site of Sn, with 4 O at 1.77 to 1.92 Å. One Y lies on a 4-fold site of Sn, with 5 O at 2.09 to 2.29 Å. A 4-fold site of O is empty, 3.71 Å from the O, 2.42 Å from the Ga and 5.66 Å from the Y. Of the host's other atoms, these have drawn apart: Sn–O from 2.22 to 2.91 Å."}}, {"method": "HSE06", "charge": 1, "stable_for_fermi_levels_eV": null, "net_spin_μB": 1, "structure": "One Y lies on a 4-fold site of Sn, with 5 O at 2.11 to 2.32 Å. One O lies between the sites, with 1 Ga at 1.79 Å, 1 Y at 2.11 Å, 6 O at 2.93 to 3.30 Å and 4 Sn at 3.20 to 3.43 Å. One Ga lies 0.53 Å from a 4-fold site of Sn, with 5 O at 1.79 to 2.03 Å. A 4-fold site of O is empty, 4.35 Å from the Y, 4.12 Å from the O and 4.07 Å from the Ga. Its largest moments, in μB, are 0.17 on Sn, 0.14 on Sn, 0.14 on Sn and 0.12 on Sn.", "energy_eV": {"HSE06": 4417.946}, "of_which_Kumagai_Oba_correction_eV": 0.012}, {"method": "HSE06", "charge": 0, "stable_for_fermi_levels_eV": [0.32, 0.61], "net_spin_μB": 0, "structure": "One Y lies on a 4-fold site of Sn, with 5 O at 2.11 to 2.32 Å. One O lies between the sites, with 1 Ga at 1.79 Å, 1 Y at 2.11 Å, 6 O at 2.93 to 3.31 Å and 4 Sn at 3.18 to 3.47 Å. One Ga lies 0.51 Å from a 4-fold site of Sn, with 5 O at 1.79 to 2.01 Å. A 4-fold site of O is empty, 4.34 Å from the Y, 4.15 Å from the O and 4.10 Å from the Ga.", "energy_eV": {"HSE06": 4418.182}, "of_which_Kumagai_Oba_correction_eV": 0, "nearest_atoms": ["Y 0.13 -0.63 -2.08", "O -0.94 0.49 -0.65", "Ga -1.42 0.95 1.02", "O -3.30 0.99 1.61", "O 0.36 1.07 1.92", "O -1.48 2.88 1.57", "O -1.46 -0.86 1.91", "Sn 2.14 1.00 0.62", "Sn 4.05 -0.82 2.84", "Sn 0.50 -0.87 2.99", "Sn 2.19 -2.70 0.58", "O -1.70 -0.77 -3.33", "O 0.27 1.21 -3.32", "O 2.20 -0.75 -3.09", "O 0.23 -2.71 -3.10", "O 4.05 -2.68 1.66", "O 4.07 1.07 1.67", "O 0.39 -2.79 1.83"], "next_state_found": {"method": "HSE06", "higher_by_eV": {"HSE06": 0.03}, "net_spin_μB": 0, "structure": "One Ga lies on a 4-fold site of Sn, with 4 O at 2.14 to 2.23 Å. One Y lies on a 4-fold site of Sn, with 4 O at 2.20 to 2.22 Å. Those two atoms are 3.59 Å apart."}}], "search": {"charges_tried": [-2, -1, 0, 1, 2], "r2SCAN_relaxations_in_the_small_cell": 411, "r2SCAN_relaxations_in_the_main_cell": 47, "HSE06_relaxations": 14}, "host_crystal": {"lattice": "relaxed in r²SCAN", "primitive_cell_Å": ["3.8076 0.0000 0.0000", "0.0000 3.8076 0.0000", "0.0000 0.0000 4.9395"], "atoms_Å": ["Sn 0.9519 0.9519 1.1471", "Sn 2.8557 2.8557 3.7924", "O 2.8557 0.9519 0.0000", "O 0.9519 2.8557 0.0000"], "static_permittivity_in_r2SCAN_xx_yy_zz": [20.8, 20.8, 11.6], "supercells": {"small": {"atoms": 72, "nearest_image_Å": 11.3}, "main": {"atoms": 120, "nearest_image_Å": 13, "matrix": [[-1, -2, 2], [2, 1, 2], [-2, 3, 0]], "k_point": [0.23, -0.23, -0.25]}, "large": {"atoms": 240, "nearest_image_Å": 17}}}, "run_times": ["search of many r²SCAN relaxations, four at a time, in the small cell, 9 runs (72 atoms): 1,113 to 3,564 s each on 16 vCPUs (AMD EPYC).", "r²SCAN relaxation, in the main cell, 48 runs: 53 to 393 s each on 8 vCPUs (AMD EPYC, Intel Xeon).", "HSE06 band edges, in the primitive cell (4 atoms): 7 s on 32 vCPUs (AMD EPYC).", "r²SCAN band edges, in the primitive cell, 2 runs (4 atoms): 6 to 8 s each on 32 vCPUs (AMD EPYC).", "HSE06 relaxation, in the main cell, 15 runs: 6 to 13 s each on one H100.", "r²SCAN relaxation, in the large cell, 3 runs: 5 to 7 s each on one H100."]}